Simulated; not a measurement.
{"property": "adsorption energy beyond DFT", "adsorbate": "HF", "adsorbate_name": "hydrogen fluoride", "adsorbate_formula": "HF", "surface": "bare anatase TiO₂(101)", "series": ["Adsorption of the hydrides of C, N, O and F on bare anatase TiO₂(101), changing the element", "Adsorption of the hydrogen halides on bare anatase TiO₂(101), changing the halogen", "Adsorption of fluorinating gases on bare anatase TiO₂(101), changing the gas", "Adsorption of HF on bare oxides, changing the oxide", "Adsorption of HF on bare TiO₂ and SrTiO₃, changing the form and face"], "definition": "The energy of the slab with one adsorbate, less those of the relaxed clean slab and the free adsorbate, so that a negative one means binding. It has no zero-point, thermal or spin–orbit term.", "slab": "The slab was cut from the bulk crystal, with 4 corrugated layers, of which the lowest is held. Its back is bare and relaxed. Its cell has 96 O and 48 Ti, and one adsorbate on one side, which is 0.86 per nm².", "structures": "A value beyond DFT is from single points on r²SCAN+rVV10's lattice and structures, and not at its own minimum. The structure with the adsorbate is the lowest found in which it stays whole, from poses that learned potentials proposed. Its F is bonded to 1 Ti of the surface. It donates 1 hydrogen bond.", "methods": {"RPA": "Exact exchange and the RPA's correlation on PBEsol's orbitals, with PAW, cutoffs of 570 eV for the orbitals and 200 eV for the response, and the DFT code's own corrections for that cutoff and for the mesh. It takes the whole slab, without spin, in a cell 24 Å high, with the Γ point, and the free adsorbate in a box. rSE adds renormalised single excitations.", "the functionals": "Plane-wave PAW DFT, with a dipole correction and Gaussian smearing of 0.01 eV, extrapolated to none. r²SCAN+rVV10 relaxed the slabs at a cutoff of 570 eV with the Γ point. rev-vdW-DF2, RPBE-D3, HSE06-D3 and ωB97M-V are self-consistent single points on those structures, at 510 eV (570 for ωB97M-V). D3 is the dftd3 library's, with zero damping for RPBE and Becke–Johnson damping for HSE06. The free adsorbate is in a box, at Γ. The DFT code's cutoffs are the middle of a smooth edge, and its single points have its search for lower electronic states. The slab's runs have no spin, and that with the adsorbate was tested for a magnetic state."}, "known_errors": {"beyond DFT": "This sort of face and adsorbate is unchecked against measurements. Against 13 measured energies of small molecules on bare TiO₂, RPA+rSE erred by 0.23 eV (29%) on average, nearly all by binding too strongly, which missed our marks; RPA erred by 0.06 eV (8%) on average, which met our marks; r²SCAN+rVV10 erred by 0.14 eV (18%) in the same cases. rSE can overshoot in bonds to a metal with an empty d shell. In 76 adsorptions on covalent faces, mostly weak ones (with a median of 0.4 eV), correcting a cluster to CCSD(T) moved RPA+rSE by 0.03 eV (6%) on average, and the RPA alone lay 0.09 eV (17%) from the result. In tests of convergence alone, a finer mesh or a higher response cutoff moved the RPA by 0.01 eV (1%) on average.", "the functionals": "Against 25 measured energies of small molecules on bare MgO, TiO₂ and ZnO, r²SCAN+rVV10 passed our check. It missed them by 0.12 eV on average (20% of their mean), always binding too strongly, and changes between like cases by 0.08 eV (23%). The other methods' errors in the energies were 9% in rev-vdW-DF2, 17% in RPBE-D3, 24% in HSE06-D3 and 19% in ωB97M-V. None of those adsorbates had F, so this case counts as unchecked. In 76 adsorptions of molecules on silicon and, less often, its oxide and nitride, mostly weak ones, the mean differences from our values corrected to CCSD(T) were 8% (0.05 eV) for r²SCAN+rVV10, 10% for rev-vdW-DF2, 12% for ωB97M-V, 15% for RPBE-D3 and 17% for HSE06-D3. In 70 random cases, two searches that were at least as thorough as this one differed by over 0.05 eV in five (by up to 1.2 eV, or about 50%), and in a sixth only one of them found a minimum with the molecule whole. So a lower structure is missed in a few per cent or more. In 25 cases, 1.3 to 2 times the area moved the energy by 0.02 eV on average (1%), and 0.19 at most. In 27 cases on nine crystalline faces, a slab half as thick again moved it by 0.01 eV on average (1%) and 0.08 at most, but on rutile TiO₂(110) the thickness moved it by up to 0.3 eV (12%)."}, "adsorption_energy_eV": {"RPA+rSE": -0.79, "RPA": -0.48, "r²SCAN+rVV10": -0.7, "rev-vdW-DF2": -0.57, "RPBE-D3": -0.5, "HSE06-D3": -0.56, "ωB97M-V": -0.63}, "agreement": "All the methods agree on the sign.", "parts_of_RPA+rSE_eV": {"without_correlation": -0.07, "RPA_correlation": -0.41, "single_excitations": -0.31}, "structure": {"about": "In Å, from the slab's nearest atom, with z along the outward normal.", "cell_ang": [[11.325, 0.0, 0.0], [0.0, 10.247, 0.0], [0.0, 0.0, 30.0]], "adsorbate": ["F 1.53 2.01 1.16", "H 1.07 1.21 0.91"], "nearest_atoms_of_the_slab": ["O 0.00 0.00 0.00", "Ti 1.75 3.42 -0.75", "O 1.75 1.52 -1.52", "O -0.17 2.94 -0.71", "Ti -0.14 1.14 -1.50", "O 3.64 2.93 -0.63", "O 3.60 -0.06 -0.01", "O 1.73 5.04 0.07", "Ti 3.62 1.10 -1.43", "Ti -0.12 -1.65 -0.84", "O 1.75 -2.18 -0.63", "O -2.04 1.48 -1.41"]}, "run_times": ["the RPA on PBEsol's orbitals, in the DFT code, 2 runs (144 to 146 atoms): 59 to 66 s each on one H200.", "the RPA on PBEsol's orbitals, in the DFT code (2 atoms): 12 s on one H100."]}